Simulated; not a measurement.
{"series": "Ti(CH3CH(CH2)CH3)Cl3* (CH3CH(CH2)CH3 is isobutyl, C4H9), on the clean faces of conductors", "what_changes": "the face", "about": "These values are gathered from the members' own records, and the series may have further members that aren't given here. A pair of members is compared in the methods that have both. The methods disagree on it if two put it in opposite orders, each by more than any stated margin, and it's otherwise too close to tell if one is within that margin. Signs are counted likewise. A percentage is null where the mean size is within the margin. Agreement between methods doesn't show that they're right.", "quantities": [{"quantity": "the energy of Ti(solid) + 4 CH4(g) + 3 HCl(g) → Ti(CH3CH(CH2)CH3)Cl3* + 5 H2(g), in eV", "methods_and_checks": ["Plane-wave PAW DFT. rev-vdW-DF2 made the structures and vibrations, from starts that learned potentials proposed, and r²SCAN+rVV10, optB88-vdW and RPBE are single points on those structures. optB88-vdW is close kin to rev-vdW-DF2, so their agreement shows little, and RPBE has no dispersion, so it binds large fragments too weakly. A star marks what is adsorbed. Each fragment is alone in its cell on a clean face, where a film that grows is crowded and rough. Energies are electronic, with no zero-point energy unless they say so. Against 9 binding energies of H, O and small molecules on Ru, Rh and Ir, derived from measurements, the mean absolute error was 0.33 eV (29% of the mean size) in rev-vdW-DF2, 0.49 (43%) in r²SCAN+rVV10, 0.33 (29%) in optB88-vdW and 0.29 (25%) in RPBE. In rev-vdW-DF2, all of them were too strong. RPBE's error is mostly that of NH₃ and two alkanes, which it binds too weakly or not at all. In rev-vdW-DF2, 7 differences between them of over 0.2 eV (0.61 on average) were 25% off, and 100% had the right sign. So rev-vdW-DF2 missed our pass mark (0.2 eV and 25%, with differences under 50% off and 85% right in sign). Trends between faces are barely tested. No measured case had a halogen, a precursor or a large ligand, or was on Mo or a compound. In all 26 whole reactions that were checked against tabulated enthalpies (of metal halides, carbonyls and RuO₄), all four methods put the way from the gaseous precursor to the film too far uphill, by a mean 1.6 to 1.9 eV a molecule (47% to 57% of the mean size). Their spread doesn't show this error, and how it's shared among the steps is unknown."], "members": [{"member": "Al₃Ti(110)", "rev-vdW-DF2": -3.33, "r²SCAN+rVV10": -3.34, "optB88-vdW": -3.61, "RPBE": -0.99}, {"member": "γ-TiAl(110)", "rev-vdW-DF2": -3.43, "r²SCAN+rVV10": -3.51, "optB88-vdW": -3.73, "RPBE": -1.19}], "agreement": {"margin": 0.05, "all methods but RPBE": {"on_each_member's_sign": {"agree": 2, "disagree": 0}, "on_each_pair's_order": {"agree": 1, "disagree": 0}}, "all methods": {"on_each_member's_sign": {"agree": 2, "disagree": 0}, "on_each_pair's_order": {"agree": 1, "disagree": 0}}, "r²SCAN+rVV10 against rev-vdW-DF2": {"on_each_member's_sign": {"agree": 2, "disagree": 0}, "on_each_pair's_order": {"agree": 1, "disagree": 0}, "mean_difference": -0.045, "mean_absolute_difference_as_percent_of_the_mean_size": 1.3, "mean_absolute_difference_in_changes_between_members_as_percent_of_their_mean_size": 70.0}, "optB88-vdW against rev-vdW-DF2": {"on_each_member's_sign": {"agree": 2, "disagree": 0}, "on_each_pair's_order": {"agree": 1, "disagree": 0}, "mean_difference": -0.29, "mean_absolute_difference_as_percent_of_the_mean_size": 8.6, "mean_absolute_difference_in_changes_between_members_as_percent_of_their_mean_size": 20.0}, "RPBE against rev-vdW-DF2": {"on_each_member's_sign": {"agree": 2, "disagree": 0}, "on_each_pair's_order": {"agree": 1, "disagree": 0}, "mean_difference": 2.29, "mean_absolute_difference_as_percent_of_the_mean_size": 67.8, "mean_absolute_difference_in_changes_between_members_as_percent_of_their_mean_size": 100.0}}}]}